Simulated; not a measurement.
{"formula": "LiZnI3", "space_group": "P-1", "property": "effective masses", "method": {"name": "r²SCAN+rVV10 without spin–orbit coupling or phonons, as the bare bands' conductivity masses, averaged over each edge's carriers at 300 K", "program": "The DFT code and BoltzTraP2 26.3.1", "known_error": "In our tests against HSE06 with spin–orbit coupling, r²SCAN's mean masses were 8% off for the electrons of 12 semiconductors and 13% off for the holes of nine, which were mostly too light."}, "notes": ["A carrier's mass is the harmonic mean over directions.", "The distance to the next band is the least at one k-point, among the states within 0.1 eV of the edge.", "Spin–orbit coupling on its heavy atoms can change the masses markedly.", "Coordinates of k are in the reciprocal axes of the conventional cell.", "The remaining notes are on the crystal's structure and ground state.", "The gap of a halide in r²SCAN+rVV10 is typically 25 to 35% too narrow, by our tests.", "With spin–orbit coupling a gap in r²SCAN+rVV10 is usually too narrow, so it needn't be nearer the real one than the gap without."], "caution": "The crystal's structure or ground state is in some doubt; see the notes after the results.", "structure": {"cell": {"a": 7.585, "b": 7.54, "c": 7.154, "alpha": 91.98, "beta": 89.44, "gamma": 119.42}, "sites": [["Li", "2i", 0.1892, 0.1568, 0.1446], ["Zn", "2i", 0.1863, 0.5142, 0.8551], ["I", "2i", 0.1747, 0.1736, 0.7546], ["I", "2i", 0.1716, 0.518, 0.2324], ["I", "2i", 0.4762, 0.8341, 0.7274]], "relaxed_in": "r²SCAN+rVV10", "starting_structure": "a calculated one from the Alexandria database"}, "values": {"electron_mass_mₑ": 0.77, "electron_masses_by_direction_mₑ": {"at 21° from [10−1]": 0.55, "at 8° from the normal to the ac plane": 0.84, "at 23° from c": 1.1}, "electron_mass_within_layers_mₑ": 0.7, "electron_density_of_states_mass_mₑ": 1.2, "effective_density_of_conduction_states_at_300_K_per_cm3": 3.2e+19, "conduction_bottom_at": "near k = (0.33, 0.32, −0.3)", "distance_to_the_next_conduction_band_eV": 0.5, "hole_mass_mₑ": 1.5, "hole_masses_by_direction_mₑ": {"at 22° from [011]": 0.64, "at 19° from [01−1]": 2.7, "at 4° from the normal to the bc plane": 11}, "hole_mass_within_layers_mₑ": 3.0, "hole_density_of_states_mass_mₑ": 2.2, "effective_density_of_valence_states_at_300_K_per_cm3": 8e+19, "valence_top_at": "Γ", "distance_to_the_next_valence_band_eV": 0.19}, "ground_state": {"method": "r²SCAN+rVV10", "program": "dft", "energy_above_hull_meV_per_atom": 37, "magnetic_order": "none"}, "notes_on_the_results": {"notes": ["The remaining notes are on the crystal's structure and ground state.", "The crystal's relaxation moved far from the starting structure."]}, "run_times": {"this_property": ["r²SCAN+rVV10 single point with band energies, 5 runs (10 atoms, 36 k-points): from 12 s to 22 s (both of those: bands at 320 k-points) on 16 vCPUs, summing to 82 s.", "r²SCAN+rVV10 single point with band energies (10 atoms, 36 k-points, bands at 1 k-point): 18 s on 4 vCPUs (Intel Xeon).", "BoltzTraP2, band interpolation and Boltzmann transport (10 atoms, 6 bands, 597 irreducible k-points): 8 s on 4 vCPUs (Intel Xeon).", "Together these used 24 vCPU-minutes."]}}